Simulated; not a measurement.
{"formula": "RhPt3Cu2", "space_group": "P4/mmm", "property": "orbital make-up of the electronic states", "method": {"name": "r²SCAN, with Löwdin's projections of the states", "program": "our DFT code", "known_error": "In our tests on 61 crystals, our DFT code and VASP agreed within 0.05 eV on a centre and 1 point on a share nine times in ten, but another choice of orbitals often changes a share by 10 to 60% of itself, and typically moves a centre by 0.1 eV, or by 0.3 for an early metal's d and 0.7 for a metal's p."}, "notes": ["Our DFT code projects the states on free atoms' orbitals, made orthogonal by Löwdin's method, and our own script averages over energy, so counts and shares are approximate.", "A shell's centre is the mean energy of the middle 80% of its filled states, over all its element's atoms, and its marks are the means around their 10% and 90% points. Its count includes its share of the bonds, so a formally empty shell has one too.", "Energies are from the Fermi level, and states are counted down to −12 eV. A shell may have gaps between its marks, so its centre is a mean and needn't be a level. Weight in a distant band can pull a mark far out, and the centre too.", "Densities of states are of both spins, and are converged to about 5%, except beside narrow peaks and in dips. Those at the Fermi level are averaged over about 0.1 eV, so beside a steep edge they take in its tail.", "The rest of the states lies in shells that aren't named, such as most elements' outer s, or in no orbital, as between the atoms. Most metals' empty p shells aren't projected on, so their neighbours' counts and shares take in part of that weight.", "These states are calculated without spin–orbit coupling, which would split Pt 5d.", "The remaining notes are on the crystal's structure and ground state.", "The magnetic orders were compared without spin–orbit coupling, which is strong on Rh, and can change which is lowest.", "r²SCAN can give a metal moments that are too large, or that the real one lacks, and can choose the wrong order."], "values": {"filled_shells": {"Rh 4d": {"electrons_per_atom": 8.2, "centre_eV": -2.84, "lower_mark_eV": -5.7, "upper_mark_eV": -0.5}, "Pt 5d": {"electrons_per_atom": 9.0, "centre_eV": -3.29, "lower_mark_eV": -5.7, "upper_mark_eV": -0.7}, "Cu 3d": {"electrons_per_atom": 9.7, "centre_eV": -2.41, "lower_mark_eV": -4.3, "upper_mark_eV": -1.0}}, "states_at_the_fermi_level_per_eV_per_atom": 0.8, "mean_states_per_eV_per_atom_in_ranges_from_the_fermi_level": {"−1.5 to 0 eV": 1.46, "−0.3 to 0 eV": 1.16, "0 to 0.3 eV": 0.64, "0 to 1.5 eV": 0.48}, "shares_at_the_fermi_level_percent": {"Pt 5d": 46, "Rh 4d": 29, "Cu 3d": 14, "the rest": 11}, "states_at_the_fermi_level_per_eV_per_atom_of_its_element": {"Rh 4d": 1.4, "Pt 5d": 0.74, "Cu 3d": 0.33}}, "structure": {"cell": {"a": 2.743, "c": 11.059}, "sites": [["Rh", "1a", 0, 0, 0], ["Pt", "1d", 0.5, 0.5, 0.5], ["Pt", "2h", 0.5, 0.5, 0.1752], ["Cu", "2g", 0, 0, 0.3386]], "relaxed_in": "r²SCAN", "starting_structure": "a calculated one from the Alexandria database"}, "ground_state": {"method": "r²SCAN", "program": "our DFT code", "energy_above_hull_meV_per_atom": 26, "magnetic_order": "ferromagnetic"}, "notes_on_the_results": {"notes": ["Within 1.5 eV of the Fermi level the density of states, per eV and atom and averaged over about 0.1 eV, is highest (1.95) at the lower end of that range. Within 1.5 eV of the Fermi level it is lowest (0.24) at the upper end of that range."]}, "run_times": {"this_property": ["Our DFT code, r²SCAN single point with density of states (6 atoms, 676 k-points, 3,456-point k-mesh for the density of states, spin-polarised): 52 s on 16 vCPUs (Intel Xeon)."]}}